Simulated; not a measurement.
{"formula": "Ni7PtSi8", "space_group": "P-1", "property": "barrier to an atom's migration", "of": {"atom": "Si", "mechanism": "interstitial", "path": "the easiest"}, "method": {"name": "a search for hops in the learned potential PET-MAD, which gave no path to be calculated in r²SCAN", "program": "UPET 0.3.1 and ASE 3.30", "known_error": "For self-interstitials in our tests, plain r²SCAN was within 0.06 eV of the measured barrier in four pure metals, and 0.8 eV above it in platinum."}, "notes": ["The search ran in the learned potential PET-MAD, in a supercell of 64 atoms that repeats every 8.8 Å, with the crystal's lattice held. The interstitial and its saddles were then relaxed again in a cell of 256 atoms (15.3 Å), whose energies are given.", "Within one search, any second potential only recalculates the energies, with no atom moved, and its figures aren't given here.", "The values leave out spin–orbit coupling."], "structure": {"cell": {"a": 7.656, "b": 7.673, "c": 8.5, "alpha": 114.29, "beta": 114.22, "gamma": 95.03}, "sites": [["Ni", "2i", 0.0292, 0.3394, 0.3762], ["Ni", "2i", 0.1637, 0.9691, 0.6253], ["Ni", "2i", 0.2244, 0.914, 0.1265], ["Ni", "2i", 0.279, 0.5909, 0.8706], ["Ni", "2i", 0.3424, 0.53, 0.3794], ["Ni", "2i", 0.4132, 0.2199, 0.1277], ["Ni", "2i", 0.4682, 0.1573, 0.6195], ["Pt", "2i", 0.0911, 0.2807, 0.8744], ["Si", "2i", 0.066, 0.6376, 0.386], ["Si", "2i", 0.1123, 0.1903, 0.1305], ["Si", "2i", 0.1407, 0.067, 0.3815], ["Si", "2i", 0.2114, 0.6211, 0.1369], ["Si", "2i", 0.3071, 0.8889, 0.8759], ["Si", "2i", 0.3626, 0.4452, 0.6254], ["Si", "2i", 0.4018, 0.3054, 0.8744], ["Si", "2i", 0.4431, 0.8617, 0.6256]], "relaxed_in": "r²SCAN", "starting_structure": "an ordered model of a disordered alloy, made by putting other elements into a structure from the Materials Project or the Crystallography Open Database and relaxing it with the learned potential PET-OMat"}, "values": {"barrier_eV": null}, "ground_state": {"method": "r²SCAN", "program": "dft", "energy_above_hull_meV_per_atom": 6, "magnetic_order": "none"}, "notes_on_the_results": {"notes": ["No barrier is given, since in the learned potential PET-MAD the extra Si takes a site of Ni and pushes that atom out, which would then move on in its place.", "The interstitial can rest in several forms. The lowest turned up only along one of the paths, and is at (0.41, 0.22, 0.11), with 2 Ni at 2.27 to 2.46 Å and 6 Si at 2.37 to 2.64 Å (1 atom of Ni has moved 2.1 Å). Form A, which is 0.14 eV higher, is at (0.34, 0.52, 0.37), with 3 Ni at 2.29 to 2.64 Å and 6 Si at 2.40 to 2.64 Å (1 atom of Ni has moved 2.2 Å). Form B, which is 0.32 eV higher, is at (0.49, 0.08, 0.88), with 6 Ni at 2.24 to 2.42 Å and 4 Si at 2.29 Å. Form C, which is 0.49 eV higher, is at (0.33, 0.25, 0.37), with 6 Ni at 2.22 to 2.45 Å and 4 Si at 2.27 to 2.30 Å. Form D, which is 0.59 eV higher, is a pair of Si atoms 2.41 Å apart that share one Si7 site. Form E, which is 0.63 eV higher, is a pair of Si atoms 2.38 Å apart that share one Si7 site. Form F, which is 0.62 eV higher, is at (0.74, 0.32, 0.36), with 6 Ni at 2.24 to 2.41 Å and 4 Si at 2.24 to 2.31 Å. Form H, which is 0.80 eV higher, is at (0.91, 0.02, 0.12), with 4 Si at 2.25 to 2.32 Å, 5 Ni at 2.28 to 2.51 Å and 1 Pt at 2.36 Å. Form G is 0.64 eV higher.", "Energies are counted from the interstitial's lowest form. The interstitial's lowest hops are one from form C to form D, in which 3 atoms move together, by 1.96, 1.88 and 1.00 Å, with its saddle at 0.70 eV (2.14 in the smaller cell); one from form B to form E, in which 2 atoms move together, by 1.62 and 0.88 Å, at 0.83 eV; one from form B to form C, in which 2 atoms move together, by 1.97 and 1.95 Å, at 0.86 eV; one from form B to form E, in which 3 atoms move together, by 1.93, 1.67 and 1.07 Å, at 0.92 eV; one from form B to form D, in which 2 atoms move together, by 1.69 and 0.94 Å, at 0.94 eV. Of 80 candidate hops, 54 were followed to a saddle, and 22 of those proved to be several hops in a row.", "As the potential relaxes them, without DFT, the hops that it followed to a saddle cross the crystal along [011] at 0.94 eV, which fails a check and may be far off. That figure doesn't count as a value. Halfway along, and roughly relaxed by the potential in the smaller cell, 2 hops whose saddles weren't reached lie at 0.89 eV and 1.09 eV. The search broke down there, so that is no result. Their bands had their highest images at 8.59 eV and 11.22 eV when given up, which is no result either. Every barrier, place, length and energy here, but the perfect crystal's, comes from structures that the learned potential relaxed and DFT didn't."]}, "run_times": {"this_property": ["The learned potential PET-MAD, relaxations and nudged elastic bands for an interstitial's hops, then single points of the smaller cell in PET-OMat (65 atoms, at least 54 paths, minima and saddles relaxed again with 257 atoms): 2.1 h on 16 vCPUs (AMD EPYC)."]}}